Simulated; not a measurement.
{"material": "amorphous SiO₂/largely crystalline HfO₂ with an oxide layer of 50% Ga and 50% Sc, at 3.6×10¹⁴ cations/cm²", "family": "thinner and thicker dipole layers between amorphous silica and largely crystalline hafnia", "design": {"dopant": "Sc", "codopant": "Ga", "share": 50, "cations": 4}, "added_cations_1e14_per_cm2": {"Ga": 1.81, "Sc": 1.81}, "method": "Learned potentials made this structure. NEP89 quenched the two films, and PET-MAD relaxed them, and then, with every mass set to 25 u, melted the middle of the stack at 5000 K, held it at 3200 K for 4.5 ps, cooled it to 1400 K in 9 ps and then to 100 K, and relaxed it. r²SCAN at 500 eV (PAW, Γ point, dipole correction) then relaxed it for up to 12 steps, towards 0.12 eV/Å. Atoms tagged 0 stayed where the potentials put them, and those tagged 2 moved as one body. The undoped stacks' and crystalline oxides' values were calculated beforehand in the DFT code, with the same PAW files. A threshold shift is the vacuum step of a blank, which is the same stack with a layer of HfO₂, less this stack's. The blank's layer has as many cations as this one. What HSE06 adds to the blank is taken from a blank with eight. No cell was tested for whether bonds still join the silica to the hafnia.", "check_against_measurements": "At this dose the method failed its check. With La, Al and Y, mean shifts from the blank were 0.165 V off, where predicting no shift gives 0.166, though the three came out in the measured order. From the stack with no layer, which wasn't the check's zero, they were 0.05 V off. The measured values were interpolated or scaled from other doses, and the other elements and quantities are unchecked at this one. No measured shift was compared for Ga. Measured with Sc alone, in other stacks: −0.05 V for a whole film of its oxide, with fixed charge taken out (Adachi et al., ECS Transactions 11(4), 157, 2007).", "limits": "There is no silicon channel, gate metal or fixed charge, and the layer was put at the interface by hand. The potentials have no explicit long-range electrostatics. PET-MAD's energies favour large dipoles more than r²SCAN's do, so it probably exaggerates differences between layers. The slab's free faces can set its gap. The melt's height is fixed by an assumed volume for each oxide, which the added thickness mostly repeats.", "note": "This is one small glass. Its step scatters from glass to glass by 0.6 to 1.2 V, depending on the layer, so only the mean of many is a prediction. A state's shares are as the DFT code divides it among the atoms, and another division would give other shares.", "zero_of_the_shifts": "The blank only adds HfO₂ to HfO₂, which should shift nothing, yet its vacuum step lies 0.21 ± 0.05 V from that of the stack with no layer, for an unknown cause. So the zero of these shifts is unsure by about that much, and those from the blank were mostly more negative than the measured ones. This layer's mean shift is negative from the blank and positive from the stack with no layer, so the calculation doesn't show which way it moves a threshold.", "threshold_shift_of_all_cells_V": {"mean": -0.055, "standard_error": 0.077, "cells": 127, "mean_from_the_stack_with_no_layer": 0.153}, "r2SCAN": {"vacuum_step_hafnia_less_silica_eV": -1.006, "slab_gap_eV": 4.249, "highest_filled_state_shares": {"O": 0.95, "Si": 0.0, "Hf": 0.03, "Ga": 0.01, "Sc": 0.01}, "lowest_empty_state_shares": {"O": 0.55, "Si": 0.08, "Hf": 0.06, "Ga": 0.17, "Sc": 0.14}, "threshold_shift_V": -0.836, "largest_force_left_eV_per_angstrom": 0.074, "dopants": {"Ga": {"effective_coordination_number": 3.98, "oxygen_bond_angstrom": 1.883, "share_of_its_oxygens_on_Si": 0.22, "share_of_its_oxygens_on_Hf": 0.78}, "Sc": {"effective_coordination_number": 3.75, "oxygen_bond_angstrom": 2.026, "share_of_its_oxygens_on_Si": 0.44, "share_of_its_oxygens_on_Hf": 0.67}}, "Si_O_Si_bridges": 45, "oxygens_on_one_Si": 6, "O_O_bonds": 0}, "structure_from_the_learned_potentials": {"cell_angstrom": [10.5, 10.5, 28.0], "elements": "O Si O Si O O O Si Si Si Si O O O O O O O Si O O O O O O O O Si Si O O O Si Si Si Si O O O O O Si O Si Si O O Si O O O Si Si Si O O Si O O O O O O O O O O Si Si O O Si O O O Hf Hf O O O O Hf Hf O O Hf O O O Hf Hf O Hf O O O O O O Hf Hf Hf O Hf Hf O O O O O O O O O Hf Hf Hf O O O O Hf Hf O O O Hf O O Hf O Hf Hf O Hf O O O O Hf O O O O O O O Ga Sc Ga O Sc O O", "tags": "0001110010001000011100110010001011000011000011100001111111001111101111101221112211222212211111211122221112111111111222212222221111212121221222221111111111", "positions_angstrom": [[5.39, 8.342, 6.015], [2.246, 3.444, 6.099], [2.34, 6.485, 8.083], [1.665, 8.583, 11.888], [9.14, 5.167, 10.929], [5.863, 9.425, 16.68], [1.194, 2.421, 5.382], [0.856, 8.887, 6.598], [7.865, 4.442, 10.225], [4.861, 2.137, 6.714], [2.404, 6.354, 6.454], [0.125, 1.775, 7.707], [9.416, 9.706, 10.666], [1.341, 10.381, 6.16], [5.27, 7.155, 8.331], [6.27, 3.005, 6.726], [5.158, 4.375, 8.574], [3.259, 3.602, 10.078], [1.343, 1.336, 11.594], [6.45, 4.365, 13.397], [3.773, 2.955, 5.807], [7.704, 4.504, 8.609], [9.362, 9.9, 13.327], [2.001, 4.056, 14.803], [3.962, 6.274, 6.085], [1.108, 8.76, 8.195], [2.26, 8.109, 10.415], [6.443, 4.4, 7.578], [5.823, 9.786, 6.629], [7.312, 9.922, 6.04], [7.154, 0.338, 10.323], [1.628, 7.661, 5.859], [5.654, 5.259, 12.311], [7.008, 1.8, 10.964], [0.986, 2.712, 8.687], [5.941, 8.342, 9.186], [6.418, 5.698, 6.586], [5.719, 9.681, 8.258], [1.711, 10.272, 11.844], [0.11, 8.026, 12.051], [4.353, 1.982, 8.265], [0.433, 1.247, 6.203], [5.031, 0.62, 6.155], [8.786, 10.09, 6.593], [9.247, 8.911, 12.1], [5.45, 8.439, 10.736], [4.057, 4.765, 12.268], [1.553, 7.498, 9.097], [9.752, 8.802, 6.33], [9.444, 0.815, 5.741], [1.853, 4.984, 5.764], [2.84, 3.945, 11.579], [0.177, 5.123, 10.397], [6.135, 8.28, 12.247], [0.207, 1.905, 12.637], [2.54, 2.453, 12.304], [6.845, 2.831, 13.792], [5.531, 2.412, 10.581], [0.121, 3.906, 9.334], [8.699, 10.322, 8.208], [7.564, 8.325, 9.325], [6.506, 5.044, 10.927], [5.526, 2.059, 14.246], [0.376, 6.533, 9.661], [1.322, 1.75, 10.021], [2.088, 3.343, 7.698], [1.436, 4.829, 11.501], [8.214, 9.8, 9.62], [4.622, 3.084, 9.399], [8.085, 2.846, 10.401], [7.343, 1.835, 12.558], [5.295, 6.881, 6.729], [3.109, 8.918, 17.566], [7.75, 0.525, 22.614], [7.422, 9.275, 20.801], [4.785, 5.63, 18.376], [7.436, 0.413, 17.2], [0.772, 1.101, 15.066], [10.191, 0.53, 22.563], [4.893, 9.281, 20.605], [2.844, 6.072, 18.108], [4.967, 2.342, 18.357], [1.059, 4.025, 21.09], [2.499, 4.024, 22.616], [4.94, 7.53, 22.563], [8.896, 5.775, 22.19], [5.543, 6.172, 16.687], [7.75, 4.025, 22.618], [2.172, 2.275, 20.802], [10.444, 2.327, 18.499], [7.022, 7.455, 16.905], [3.641, 0.789, 18.226], [1.976, 4.481, 16.955], [6.196, 0.471, 18.981], [2.5, 0.524, 22.616], [10.259, 5.576, 13.799], [9.3, 0.913, 17.616], [8.082, 6.395, 18.143], [7.422, 2.276, 20.803], [3.644, 5.774, 22.191], [3.645, 9.274, 22.19], [6.309, 4.027, 21.091], [5.651, 9.41, 13.305], [9.622, 5.364, 18.588], [10.116, 9.396, 18.391], [2.172, 9.275, 20.801], [8.259, 9.049, 17.733], [5.694, 7.614, 18.861], [3.813, 3.811, 17.55], [8.883, 3.582, 18.6], [8.245, 3.099, 14.636], [5.948, 4.045, 19.014], [0.964, 4.17, 18.922], [10.262, 4.919, 16.662], [9.004, 5.065, 15.099], [1.058, 0.525, 21.09], [8.896, 2.276, 22.191], [10.191, 4.03, 22.56], [10.145, 2.282, 20.606], [7.997, 6.69, 15.358], [7.75, 7.525, 22.615], [1.06, 7.525, 21.088], [8.895, 9.275, 22.19], [2.5, 7.524, 22.614], [10.144, 9.284, 20.604], [10.143, 5.784, 20.605], [4.754, 9.453, 18.472], [5.652, 6.796, 12.743], [0.868, 0.471, 18.992], [2.145, 0.387, 16.769], [2.172, 5.774, 20.801], [5.445, 0.175, 14.861], [6.309, 7.525, 21.09], [0.776, 9.313, 16.794], [6.309, 0.524, 21.089], [1.797, 6.447, 15.898], [7.422, 5.774, 20.804], [10.191, 7.53, 22.561], [0.528, 7.524, 18.766], [3.645, 2.274, 22.192], [4.894, 2.281, 20.607], [4.94, 4.029, 22.563], [4.94, 0.527, 22.562], [4.893, 5.784, 20.606], [7.774, 8.205, 12.115], [6.016, 1.794, 16.814], [1.473, 2.398, 17.142], [1.881, 7.581, 17.364], [9.361, 1.02, 14.236], [1.48, 2.47, 14.109], [3.535, 0.322, 15.38], [1.619, 6.147, 13.984], [2.392, 7.788, 13.068], [7.604, 0.373, 15.213]]}, "structure_after_r2SCAN": {"cell_angstrom": [10.5, 10.5, 28.0], "elements": "O Si O Si O O O Si Si Si Si O O O O O O O Si O O O O O O O O Si Si O O O Si Si Si Si O O O O O Si O Si Si O O Si O O O Si Si Si O O Si O O O O O O O O O O Si Si O O Si O O O Hf Hf O O O O Hf Hf O O Hf O O O Hf Hf O Hf O O O O O O Hf Hf Hf O Hf Hf O O O O O O O O O Hf Hf Hf O O O O Hf Hf O O O Hf O O Hf O Hf Hf O Hf O O O O Hf O O O O O O O Ga Sc Ga O Sc O O", "tags": "0001110010001000011100110010001011000011000011100001111111001111101111101221112211222212211111211122221112111111111222212222221111212121221222221111111111", "positions_angstrom": [[5.39, 8.342, 6.015], [2.246, 3.444, 6.099], [2.34, 6.485, 8.083], [1.625, 8.568, 11.885], [9.117, 5.181, 10.891], [5.5, 9.409, 16.412], [1.194, 2.421, 5.382], [0.856, 8.887, 6.598], [7.844, 4.439, 10.222], [4.861, 2.137, 6.714], [2.404, 6.354, 6.454], [0.125, 1.775, 7.707], [9.418, 9.608, 10.664], [1.341, 10.381, 6.16], [5.27, 7.155, 8.331], [6.27, 3.005, 6.726], [5.158, 4.375, 8.574], [3.239, 3.588, 10.081], [1.268, 1.304, 11.534], [6.479, 4.393, 13.385], [3.773, 2.955, 5.807], [7.704, 4.504, 8.609], [9.277, 9.805, 13.326], [1.71, 4.084, 14.585], [3.962, 6.274, 6.085], [1.108, 8.76, 8.195], [2.236, 8.106, 10.419], [6.443, 4.4, 7.578], [5.823, 9.786, 6.629], [7.312, 9.922, 6.04], [7.186, 0.32, 10.313], [1.628, 7.661, 5.859], [5.611, 5.248, 12.294], [7.003, 1.783, 10.928], [0.986, 2.712, 8.687], [5.941, 8.342, 9.186], [6.418, 5.698, 6.586], [5.719, 9.681, 8.258], [1.642, 10.248, 11.829], [0.076, 7.944, 12.087], [4.353, 1.982, 8.265], [0.433, 1.247, 6.203], [5.031, 0.62, 6.155], [8.786, 10.09, 6.593], [9.188, 8.824, 12.1], [5.409, 8.44, 10.703], [4.054, 4.679, 12.269], [1.553, 7.498, 9.097], [9.752, 8.802, 6.33], [9.444, 0.815, 5.741], [1.853, 4.984, 5.764], [2.805, 3.908, 11.588], [0.156, 5.13, 10.384], [6.056, 8.267, 12.219], [0.056, 1.872, 12.47], [2.428, 2.423, 12.27], [6.698, 2.788, 13.728], [5.528, 2.394, 10.558], [0.121, 3.906, 9.334], [8.699, 10.322, 8.208], [7.56, 8.304, 9.302], [6.479, 5.023, 10.921], [5.272, 2.109, 13.929], [0.367, 6.533, 9.643], [1.331, 1.708, 9.964], [2.088, 3.343, 7.698], [1.413, 4.838, 11.504], [8.228, 9.766, 9.613], [4.608, 3.086, 9.399], [8.076, 2.845, 10.392], [7.327, 1.811, 12.528], [5.295, 6.881, 6.729], [2.744, 8.915, 17.282], [7.353, 0.505, 22.321], [7.025, 9.255, 20.507], [4.439, 5.616, 18.081], [7.086, 0.379, 16.964], [0.469, 1.104, 14.907], [9.794, 0.51, 22.27], [4.496, 9.261, 20.311], [2.5, 6.081, 17.834], [4.581, 2.326, 18.054], [0.663, 4.005, 20.796], [2.102, 4.004, 22.322], [4.544, 7.509, 22.269], [8.499, 5.755, 21.896], [5.181, 6.152, 16.376], [7.353, 4.005, 22.325], [1.776, 2.255, 20.508], [10.063, 2.328, 18.212], [6.641, 7.457, 16.58], [3.268, 0.771, 17.996], [1.611, 4.496, 16.718], [5.832, 0.471, 18.692], [2.103, 0.504, 22.322], [9.909, 5.491, 13.565], [8.947, 0.913, 17.299], [7.688, 6.386, 17.826], [7.025, 2.256, 20.509], [3.248, 5.754, 21.897], [3.248, 9.253, 21.896], [5.913, 4.006, 20.797], [5.5, 9.412, 13.204], [9.222, 5.366, 18.304], [9.752, 9.368, 18.11], [1.775, 9.255, 20.508], [7.894, 9.041, 17.459], [5.314, 7.594, 18.571], [3.454, 3.807, 17.272], [8.505, 3.581, 18.347], [8.04, 2.996, 14.657], [5.585, 4.009, 18.71], [0.581, 4.175, 18.639], [9.882, 4.917, 16.4], [8.621, 5.076, 14.85], [0.662, 0.505, 20.797], [8.499, 2.255, 21.898], [9.794, 4.01, 22.266], [9.748, 2.262, 20.312], [7.675, 6.759, 15.064], [7.354, 7.505, 22.322], [0.663, 7.505, 20.794], [8.498, 9.255, 21.897], [2.103, 7.503, 22.32], [9.747, 9.264, 20.31], [9.747, 5.764, 20.311], [4.384, 9.437, 18.192], [5.561, 6.785, 12.698], [0.489, 0.452, 18.69], [1.771, 0.378, 16.539], [1.775, 5.754, 20.508], [5.098, 0.256, 14.681], [5.913, 7.505, 20.796], [0.406, 9.282, 16.519], [5.912, 0.504, 20.796], [1.371, 6.443, 15.66], [7.026, 5.754, 20.51], [9.794, 7.51, 22.267], [0.156, 7.506, 18.494], [3.248, 2.254, 21.898], [4.498, 2.261, 20.314], [4.543, 4.009, 22.269], [4.544, 0.506, 22.268], [4.497, 5.764, 20.312], [7.695, 8.162, 12.08], [5.557, 1.675, 16.474], [1.133, 2.41, 16.909], [1.512, 7.58, 17.095], [9.069, 0.983, 14.122], [1.2, 2.474, 13.982], [3.177, 0.405, 15.149], [1.259, 6.155, 13.755], [2.346, 7.754, 13.045], [7.274, 0.372, 14.989]]}, "run_times": ["melt and quench of 2 cells with the learned potential PET-MAD, 64 runs (154 atoms): 1,962 to 5,348 s each on 4 vCPUs (AMD EPYC, Intel Xeon).", "r²SCAN relaxation, 128 runs (154 atoms): 89 to 797 s each on 16 vCPUs (AMD EPYC, Intel Xeon).", "HSE06 single point, 4 runs (154 atoms): 390 to 873 s each on 16 vCPUs (AMD EPYC, Intel Xeon)."]}